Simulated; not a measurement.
{"material": "amorphous SiO₂/largely crystalline HfO₂ with an oxide layer of 75% P and 25% Ga", "family": "dipole layers between amorphous silica and largely crystalline hafnia", "design": {"dopant": "P", "codopant": "Ga", "share": 25}, "added_cations_1e14_per_cm2": {"Ga": 1.81, "P": 5.44}, "method": "Learned potentials made this structure. NEP89 quenched the two films, and PET-MAD relaxed them, and then, with every mass set to 25 u, melted the middle of the stack at 5000 K, held it at 3200 K for 4.5 ps, cooled it to 1400 K in 9 ps and then to 100 K, and relaxed it. r²SCAN at 500 eV (PAW, Γ point, dipole correction) then relaxed it for up to 12 steps, towards 0.12 eV/Å. Atoms tagged 0 stayed where the potentials put them, and those tagged 2 moved as one body. The undoped stacks' and crystalline oxides' values were calculated beforehand in the DFT code, with the same PAW files. A threshold shift is the vacuum step of a blank, which is the same stack with a layer of HfO₂, less this stack's. In trials with P alone, no chain of bonds joined the silica to the hafnia in 3 of 16 cells. The shift of such a cell is that of two separate faces with the oxide between them, and not of a bonded gate stack.", "check_against_measurements": "This method missed its check: for six elements, differences between mean shifts were 0.32 V off, where 0.25 was allowed and predicting no change gives 0.44. That supports a large change's direction, and not its size. The other quantities are unchecked. No measured shift was compared for Ga. No measured shift was compared for P.", "limits": "There is no silicon channel, gate metal or fixed charge, and the layer was put at the interface by hand. The potentials have no explicit long-range electrostatics. PET-MAD's energies favour large dipoles more than r²SCAN's do, so it probably exaggerates differences between layers. The slab's free faces can set its gap. The melt's height is fixed by an assumed volume for each oxide, which the added thickness mostly repeats.", "note": "This is one small glass. Its step scatters from glass to glass by 0.6 to 1.2 V, depending on the layer, so only the mean of many is a prediction. A state's shares are as the DFT code divides it among the atoms, and another division would give other shares.", "zero_of_the_shifts": "The blank only adds HfO₂ to HfO₂, which should shift nothing, yet its vacuum step lies 0.26 ± 0.05 V from that of the stack with no layer, for an unknown cause. So the zero of these shifts is unsure by about that much, and those from the blank were mostly more negative than the measured ones.", "threshold_shift_of_all_cells_V": {"mean": -0.287, "standard_error": 0.1, "cells": 124, "mean_from_the_stack_with_no_layer": -0.021}, "r2SCAN": {"vacuum_step_hafnia_less_silica_eV": -2.239, "slab_gap_eV": 3.536, "highest_filled_state_shares": {"O": 0.94, "Si": 0.0, "Hf": 0.01, "P": 0.04, "Ga": 0.0}, "lowest_empty_state_shares": {"O": 0.4, "Si": 0.0, "Hf": 0.6, "P": 0.0, "Ga": 0.0}, "threshold_shift_V": 0.381, "largest_force_left_eV_per_angstrom": 0.088, "dopants": {"Ga": {"effective_coordination_number": 3.93, "oxygen_bond_angstrom": 1.845, "share_of_its_oxygens_on_Si": 0.0, "share_of_its_oxygens_on_Hf": 0.25}, "P": {"effective_coordination_number": 3.89, "oxygen_bond_angstrom": 1.536, "share_of_its_oxygens_on_Si": 0.09, "share_of_its_oxygens_on_Hf": 0.45}}, "Si_O_Si_bridges": 47, "oxygens_on_one_Si": 2, "O_O_bonds": 0}, "structure_from_the_learned_potentials": {"cell_angstrom": [10.5, 10.5, 30.0], "elements": "O O Si O Si O O O O O Si Si O O O O O O O Si O O Si O O O O O Si O O O O Si O Si O Si O O Si O O O Si O O O Si O Si Si Si Si Si O O O O O O O O O Si Si Si Si O Si O Si Hf O O O Hf Hf O O O O O O Hf Hf O O O O O O O O O O O O O O O Hf Hf O O Hf Hf O O Hf Hf O O O Hf O O Hf Hf Hf O Hf O O O O O Hf O O Hf Hf O Hf O O O O Hf Hf O O Hf Hf O O O P O O O O P Ga O O O P O P O P P O O O O O O Ga", "tags": "00010011011110000011101100110101000001010110010010111111110011111000000011221221212122212111122122222211211112222122112211212112221121111212111211111111111111111111111111", "positions_angstrom": [[3.497, 2.172, 6.268], [4.709, 10.22, 8.595], [0.591, 2.062, 8.63], [7.487, 2.584, 9.298], [2.102, 1.363, 6.278], [1.678, 7.81, 5.17], [0.65, 2.094, 10.243], [3.25, 3.486, 11.256], [9.574, 1.588, 8.286], [8.6, 0.412, 10.451], [7.035, 4.051, 9.724], [9.573, 5.188, 11.356], [5.778, 3.947, 10.723], [1.025, 2.388, 5.613], [9.637, 4.157, 6.361], [4.038, 8.484, 5.822], [7.383, 0.137, 8.237], [5.687, 0.768, 6.428], [4.774, 7.974, 10.814], [4.383, 4.584, 11.147], [10.371, 5.963, 10.161], [10.448, 8.305, 8.903], [4.613, 1.002, 9.565], [8.208, 4.692, 10.608], [1.365, 6.654, 7.551], [8.922, 6.267, 7.982], [8.33, 7.65, 10.249], [2.338, 7.844, 9.823], [2.509, 8.99, 5.928], [8.835, 9.2, 12.392], [2.26, 10.498, 5.403], [3.277, 1.047, 10.476], [4.19, 7.248, 8.199], [8.236, 1.189, 9.105], [9.948, 6.637, 5.636], [6.011, 10.142, 7.57], [7.526, 5.428, 5.941], [3.822, 7.217, 9.76], [5.747, 3.474, 6.343], [5.256, 9.722, 12.704], [4.978, 2.168, 6.883], [9.145, 6.398, 12.394], [10.343, 3.901, 11.975], [4.911, 2.234, 8.526], [9.001, 5.64, 6.49], [6.795, 7.569, 12.423], [5.216, 6.1, 6.303], [1.629, 1.094, 7.827], [0.358, 2.352, 11.834], [0.963, 3.523, 7.99], [5.315, 8.177, 12.326], [9.495, 7.04, 9.285], [5.726, 0.693, 12.262], [3.187, 1.987, 11.827], [8.318, 7.722, 11.889], [3.826, 5.661, 10.122], [2.239, 6.038, 13.103], [1.763, 1.938, 12.568], [6.573, 4.87, 8.396], [2.074, 9.091, 7.481], [7.263, 0.86, 12.736], [5.811, 0.867, 10.647], [9.815, 1.305, 12.501], [4.508, 1.673, 12.749], [8.643, 0.296, 12.051], [6.244, 4.941, 6.789], [4.938, 7.596, 6.831], [1.471, 7.997, 8.476], [6.199, 8.6, 7.103], [1.042, 6.544, 5.952], [1.518, 5.007, 5.668], [0.704, 3.779, 6.388], [9.95, 9.448, 20.755], [3.24, 2.388, 19.609], [6.366, 6.569, 23.014], [9.866, 4.046, 22.825], [6.531, 3.96, 20.59], [8.116, 5.454, 23.307], [8.111, 9.333, 24.76], [6.331, 10.147, 19.155], [6.366, 4.045, 22.823], [5.108, 1.376, 17.322], [2.865, 6.569, 23.016], [9.916, 0.616, 19.573], [4.615, 5.455, 23.306], [1.114, 0.206, 23.292], [8.119, 6.894, 24.827], [6.056, 2.142, 20.055], [9.865, 1.326, 23.006], [3.995, 5.546, 14.932], [5.304, 7.39, 17.509], [0.425, 5.148, 17.234], [4.657, 4.89, 20.886], [4.613, 9.334, 24.764], [4.616, 6.894, 24.83], [1.138, 5.218, 21.314], [6.363, 9.297, 22.811], [4.614, 4.08, 24.776], [9.866, 6.572, 23.005], [4.613, 1.638, 24.821], [9.866, 9.3, 22.809], [6.366, 8.044, 24.397], [4.38, 6.592, 19.244], [4.602, 10.405, 21.115], [2.865, 9.295, 22.81], [8.118, 6.525, 19.318], [9.946, 4.203, 20.728], [0.889, 2.851, 20.415], [2.638, 5.374, 19.234], [1.114, 5.454, 23.305], [9.866, 8.042, 24.392], [1.116, 4.08, 24.777], [1.115, 1.638, 24.823], [9.973, 5.75, 19.4], [2.865, 8.043, 24.397], [2.864, 1.321, 23.005], [8.403, 8.19, 20.347], [4.612, 0.921, 19.285], [9.865, 2.788, 24.404], [6.365, 2.787, 24.403], [0.687, 0.115, 17.359], [1.298, 1.336, 19.045], [8.114, 4.08, 24.779], [8.431, 2.895, 20.248], [2.864, 4.045, 22.821], [4.348, 7.896, 20.867], [2.887, 7.846, 18.862], [4.614, 0.205, 23.291], [1.11, 6.893, 24.827], [6.365, 1.322, 23.008], [7.936, 1.077, 19.411], [2.677, 4.008, 20.663], [8.115, 1.638, 24.825], [2.693, 9.059, 20.564], [1.241, 10.5, 21.191], [8.071, 5.271, 21.15], [0.843, 8.089, 20.246], [1.114, 9.333, 24.763], [1.176, 6.71, 18.44], [8.115, 0.208, 23.291], [1.07, 2.782, 17.696], [6.671, 8.458, 15.647], [6.278, 8.922, 20.744], [2.865, 2.787, 24.401], [7.996, 10.49, 21.203], [4.647, 5.228, 12.632], [6.21, 3.111, 15.879], [6.402, 1.766, 16.594], [2.486, 6.52, 16.699], [10.352, 3.338, 15.519], [7.533, 1.95, 17.615], [2.828, 10.441, 19.063], [3.642, 6.089, 13.473], [7.857, 9.801, 15.964], [6.739, 4.808, 18.698], [6.282, 7.04, 19.946], [9.655, 9.518, 15.572], [6.555, 7.294, 16.636], [7.832, 7.303, 17.507], [10.124, 9.592, 17.059], [4.308, 4.873, 17.267], [0.737, 3.808, 16.578], [3.203, 5.286, 16.263], [2.289, 4.074, 15.962], [6.819, 0.726, 15.548], [0.048, 8.206, 17.578], [6.58, 5.965, 15.864], [8.697, 9.975, 17.694], [4.328, 7.493, 13.448], [6.141, 4.562, 16.945]]}, "structure_after_r2SCAN": {"cell_angstrom": [10.5, 10.5, 30.0], "elements": "O O Si O Si O O O O O Si Si O O O O O O O Si O O Si O O O O O Si O O O O Si O Si O Si O O Si O O O Si O O O Si O Si Si Si Si Si O O O O O O O O O Si Si Si Si O Si O Si Hf O O O Hf Hf O O O O O O Hf Hf O O O O O O O O O O O O O O O Hf Hf O O Hf Hf O O Hf Hf O O O Hf O O Hf Hf Hf O Hf O O O O O Hf O O Hf Hf O Hf O O O O Hf Hf O O Hf Hf O O O P O O O O P Ga O O O P O P O P P O O O O O O Ga", "tags": "00010011011110000011101100110101000001010110010010111111110011111000000011221221212122212111122122222211211112222122112211212112221121111212111211111111111111111111111111", "positions_angstrom": [[3.497, 2.172, 6.268], [4.709, 10.22, 8.595], [0.591, 2.062, 8.63], [7.482, 2.583, 9.317], [2.102, 1.363, 6.278], [1.678, 7.81, 5.17], [0.657, 2.111, 10.243], [3.273, 3.536, 11.238], [9.574, 1.588, 8.286], [8.599, 0.414, 10.454], [7.038, 4.058, 9.728], [9.575, 5.2, 11.354], [5.804, 3.987, 10.767], [1.025, 2.388, 5.613], [9.637, 4.157, 6.361], [4.038, 8.484, 5.822], [7.383, 0.137, 8.237], [5.687, 0.768, 6.428], [4.806, 8.162, 10.746], [4.422, 4.628, 11.223], [10.379, 5.976, 10.165], [10.448, 8.305, 8.903], [4.621, 1.004, 9.565], [8.225, 4.707, 10.587], [1.365, 6.654, 7.551], [8.922, 6.267, 7.982], [8.329, 7.657, 10.242], [2.342, 7.865, 9.823], [2.509, 8.99, 5.928], [8.82, 9.211, 12.394], [2.26, 10.498, 5.403], [3.288, 1.083, 10.478], [4.19, 7.248, 8.199], [8.236, 1.189, 9.105], [9.948, 6.637, 5.636], [6.011, 10.142, 7.57], [7.526, 5.428, 5.941], [3.851, 7.303, 9.766], [5.747, 3.474, 6.343], [5.296, 9.774, 12.749], [4.978, 2.168, 6.883], [9.135, 6.411, 12.389], [10.338, 3.91, 11.976], [4.911, 2.234, 8.526], [9.001, 5.64, 6.49], [6.774, 7.581, 12.385], [5.216, 6.1, 6.303], [1.629, 1.094, 7.827], [0.374, 2.369, 11.83], [0.963, 3.523, 7.99], [5.321, 8.253, 12.277], [9.497, 7.042, 9.282], [5.748, 0.741, 12.267], [3.206, 2.038, 11.814], [8.31, 7.733, 11.878], [3.918, 5.788, 10.267], [2.223, 6.019, 13.2], [1.786, 1.986, 12.561], [6.573, 4.87, 8.396], [2.074, 9.091, 7.481], [7.288, 0.909, 12.742], [5.817, 0.866, 10.649], [9.847, 1.299, 12.49], [4.53, 1.729, 12.737], [8.654, 0.309, 12.05], [6.244, 4.941, 6.789], [4.938, 7.596, 6.831], [1.471, 7.997, 8.476], [6.199, 8.6, 7.103], [1.042, 6.544, 5.952], [1.518, 5.007, 5.668], [0.704, 3.779, 6.388], [9.887, 9.706, 20.882], [3.187, 2.622, 19.786], [6.3, 6.8, 23.148], [9.8, 4.277, 22.958], [6.463, 4.206, 20.725], [8.05, 5.684, 23.44], [8.046, 9.564, 24.893], [6.271, 10.395, 19.288], [6.3, 4.275, 22.956], [5.016, 1.606, 17.452], [2.8, 6.799, 23.149], [9.857, 0.882, 19.706], [4.549, 5.685, 23.44], [1.048, 0.437, 23.425], [8.053, 7.125, 24.96], [5.988, 2.388, 20.203], [9.799, 1.556, 23.14], [4.004, 5.802, 15.039], [5.26, 7.63, 17.617], [0.416, 5.311, 17.364], [4.588, 5.142, 21.026], [4.547, 9.564, 24.897], [4.55, 7.124, 24.963], [1.07, 5.46, 21.45], [6.297, 9.528, 22.944], [4.548, 4.311, 24.909], [9.8, 6.802, 23.138], [4.547, 1.869, 24.954], [9.8, 9.531, 22.942], [6.3, 8.274, 24.53], [4.324, 6.839, 19.348], [4.546, 10.651, 21.254], [2.8, 9.525, 22.943], [8.055, 6.785, 19.472], [9.883, 4.458, 20.849], [0.813, 3.123, 20.479], [2.568, 5.622, 19.358], [1.048, 5.685, 23.438], [9.8, 8.272, 24.525], [1.05, 4.311, 24.91], [1.049, 1.868, 24.956], [9.91, 5.992, 19.509], [2.8, 8.274, 24.53], [2.799, 1.552, 23.138], [8.343, 8.433, 20.506], [4.552, 1.17, 19.428], [9.8, 3.018, 24.538], [6.299, 3.017, 24.536], [0.614, 0.351, 17.49], [1.248, 1.571, 19.152], [8.048, 4.31, 24.912], [8.356, 3.159, 20.367], [2.798, 4.275, 22.954], [4.279, 8.15, 20.978], [2.815, 8.075, 18.976], [4.548, 0.436, 23.424], [1.045, 7.124, 24.96], [6.299, 1.552, 23.142], [7.875, 1.338, 19.542], [2.615, 4.263, 20.785], [8.049, 1.869, 24.958], [2.619, 9.29, 20.677], [1.175, 10.739, 21.331], [8.008, 5.526, 21.282], [0.765, 8.347, 20.361], [1.048, 9.563, 24.896], [1.113, 6.929, 18.516], [8.049, 0.438, 23.424], [1.183, 2.984, 17.772], [6.633, 8.692, 15.764], [6.21, 9.177, 20.875], [2.799, 3.018, 24.534], [7.933, 10.743, 21.331], [4.635, 5.186, 12.762], [6.09, 3.358, 16.017], [6.301, 2.013, 16.725], [2.426, 6.765, 16.776], [10.385, 3.486, 15.633], [7.425, 2.212, 17.755], [2.777, 10.676, 19.195], [3.636, 6.136, 13.511], [7.788, 10.067, 16.067], [6.648, 5.06, 18.84], [6.216, 7.3, 20.072], [9.589, 9.779, 15.685], [6.524, 7.537, 16.761], [7.779, 7.561, 17.66], [10.05, 9.836, 17.174], [4.244, 5.144, 17.389], [0.771, 3.997, 16.668], [3.172, 5.546, 16.343], [2.28, 4.326, 16.015], [6.734, 0.984, 15.674], [-0.024, 8.445, 17.683], [6.57, 6.198, 16.009], [8.623, 10.23, 17.81], [4.281, 7.542, 13.328], [6.074, 4.812, 17.082]]}, "run_times": ["melt and quench of 2 cells with the learned potential PET-MAD, 64 runs (170 atoms): 2,056 to 5,456 s each on 4 vCPUs (AMD EPYC, Intel Xeon).", "r²SCAN relaxation, 127 runs (170 atoms): 117 to 1,226 s each on 16 vCPUs (AMD EPYC, Intel Xeon).", "HSE06 single point, 4 runs (170 atoms): 515 to 1,251 s each on 16 vCPUs (AMD EPYC, Intel Xeon)."]}